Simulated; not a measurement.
{"formula": "Ca3Fe2W2O12", "space_group": "R3m", "property": "orbital make-up of the electronic states", "method": {"name": "r²SCAN+U (U = 2.5 eV on Fe and 3 eV on W), with Löwdin's projections of the states", "program": "our DFT code", "known_error": "In our tests on eleven compounds of Cr to Ni, VASP's U, which acts on other orbitals than our DFT code's, gave the d states 1 to 9 points more of the valence edge, in one made the lowest empty state another band's, and moved the d states' centre up by up to 0.4 eV and the anion's p down by up to 0.6 in the five where those were compared, while another choice of orbitals often changes a share by 10 to 60% of itself."}, "notes": ["Our DFT code projects the states on free atoms' orbitals, made orthogonal by Löwdin's method, and our own script averages over energy, so counts and shares are approximate.", "A shell's centre is the mean energy of the middle 80% of its filled states, over all its element's atoms, and its marks are the means around their 10% and 90% points. Its count includes its share of the bonds, so a formally empty shell has one too.", "What a shell has below the lowest energy that is counted, as in the 2s bands of N, O and F, is left out, so its count can be short.", "Energies are from the valence-band top, and states are counted down to −12 eV. A shell may have gaps between its marks, so its centre is a mean and needn't be a level. Weight in a distant band can pull a mark far out, and the centre too.", "The U lowers the filled states of the shell that it acts on and raises the empty ones, so these figures depend on its size.", "The shares of the highest filled and the lowest empty state are means over any states that are degenerate with them. Those within 0.3 eV can differ, since a flatter band nearby can outweigh that state.", "The rest of the states lies in shells that aren't named, such as most elements' outer s, or in no orbital, as between the atoms. Most metals' empty p shells aren't projected on, so their neighbours' counts and shares take in part of that weight.", "The empty d shell of Ca is projected on for the shares, and not for the counts.", "The d shell of Ca is wide enough to take in part of the neighbours' states, so its weight in the filled states can be too high.", "These states are calculated without spin–orbit coupling, which would split W 5d.", "The remaining notes are on the crystal's structure and ground state.", "In our tests on oxides, the gap in r²SCAN with a U missed measured ones by 0.5 eV on average, and was about as often too wide as too narrow.", "r²SCAN+U can choose the wrong magnetic order, or give one to a crystal that really has none."], "structure": {"cell": {"a": 5.48, "c": 27.002}, "sites": [["Ca", "3a", 0, 0, 0], ["Ca", "3a", 0, 0, 0.2501], ["Ca", "3a", 0, 0, 0.5013], ["Fe", "3a", 0, 0, 0.3835], ["Fe", "3a", 0, 0, 0.8781], ["W", "3a", 0, 0, 0.1293], ["W", "3a", 0, 0, 0.6346], ["O", "9b", 0.1665, 0.8335, 0.0943], ["O", "9b", 0.1658, 0.8342, 0.3388], ["O", "9b", 0.1654, 0.8346, 0.5935], ["O", "9b", 0.1773, 0.8227, 0.8444]], "relaxed_in": "r²SCAN+U (U = 2.5 eV on Fe and 3 eV on W)", "starting_structure": "a calculated one from the Materials Project"}, "values": {"filled_shells": {"Fe 3d": {"electrons_per_atom": 5.6, "centre_eV": -5.6, "lower_mark_eV": -7.1, "upper_mark_eV": -1.6}, "W 5d": {"electrons_per_atom": 3.0, "centre_eV": -4.7, "lower_mark_eV": -6.3, "upper_mark_eV": -3.1}, "O 2p": {"electrons_per_atom": 5.1, "centre_eV": -2.68, "lower_mark_eV": -5.6, "upper_mark_eV": -0.7}}, "shares_within_0.3_eV_of_the_valence_band_top_percent": {"O 2p": 87, "Fe 3d": 9, "Ca 3d": 1, "W 5d": 1, "the rest": 3}, "shares_within_0.3_eV_of_the_conduction_band_bottom_percent": {"Fe 3d": 67, "W 5d": 21, "O 2p": 9, "Ca 3d": 2, "the rest": 2}, "shares_of_the_highest_filled_state_percent": {"O 2p": 81, "Fe 3d": 14, "W 5d": 2, "Ca 3d": 1, "the rest": 3}, "shares_of_the_lowest_empty_state_percent": {"Fe 3d": 66, "W 5d": 24, "O 2p": 6, "Ca 3d": 2, "the rest": 2}}, "ground_state": {"method": "r²SCAN+U", "program": "our DFT code", "energy_above_hull_meV_per_atom": 119, "magnetic_order": "antiferromagnetic"}, "notes_on_the_results": {"notes": ["The remaining notes are on the crystal's structure and ground state.", "Another structure of this formula, one from the Materials Project in space group Pm, lies 50 meV per atom below the crystal."]}, "run_times": {"this_property": ["Our DFT code, r²SCAN+U single point with density of states, 2 runs (38 atoms, 45 k-points, 420-point k-mesh for the density of states, spin-polarised): 4.2 to 9.5 min each on 16 vCPUs (Intel Xeon).", "Of these, the runs added for the analysis of the shells (methods run: r²SCAN+U) used 2.5 vCPU-hours.", "Of these, the runs added for the analysis of the band edges (methods run: r²SCAN+U) used 68 vCPU-minutes.", "A calculation may also rest on runs that weren't added for it."]}}